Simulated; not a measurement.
{"formula": "(N2H5)2(C6O4Cl2)", "space_group": "P2_1/c", "property": "electric field gradients and quadrupole couplings", "method": {"name": "r²SCAN+rVV10", "program": "dft", "known_error": "In our tests on 74 crystals, 83 quadrupole couplings of various elements lay typically 10% from the measured ones, and within 25% four times in five, though small ones can be far off."}, "notes": ["The gradients are for atoms at rest. Vzz is the tensor's principal value of largest size. A coupling is the size of eQVzz/h, for the isotope's tabulated quadrupole moment Q (Stone, IAEA, INDC(NDS)-0833, 2021). A site's number counts its element's sites in the structure's order.", "Our tests had no ²H, and no ¹⁴N in a molecule. Where water or a CH₃, NH₃ or NH₄ group turns, a measured coupling is an average, and can be far smaller."], "caution": "Some of these results are doubtful; see the notes after them.", "structure": {"cell": {"a": 7.656, "b": 4.839, "c": 13.053, "beta": 100.64}, "sites": [["C", "4e", 0.0236, 0.2159, 0.0771], ["C", "4e", 0.1396, 0.5764, 0.4442], ["C", "4e", 0.1633, 0.16, 0.0248], ["H", "4e", 0.2821, 0.222, 0.2706], ["H", "4e", 0.3301, 0.5626, 0.8388], ["H", "4e", 0.3895, 0.5889, 0.1009], ["H", "4e", 0.4315, 0.6228, 0.6803], ["H", "4e", 0.4611, 0.1675, 0.9214], ["O", "4e", 0.2712, 0.6273, 0.4037], ["O", "4e", 0.3089, 0.216, 0.5373], ["N", "4e", 0.381, 0.0824, 0.2946], ["N", "4e", 0.484, 0.7321, 0.1351], ["Cl", "4e", 0.0493, 0.0162, 0.6678]], "relaxed_in": "r²SCAN+rVV10", "starting_structure": "a measured one from the Crystallography Open Database"}, "values": {"sites": {"C1": {"Vzz_1e21_V_per_m2": 4.41, "asymmetry": 0.08}, "C2": {"Vzz_1e21_V_per_m2": 3.58, "asymmetry": 0.36}, "C3": {"Vzz_1e21_V_per_m2": 3.51, "asymmetry": 0.42}, "H1": {"Vzz_1e21_V_per_m2": 3.33, "asymmetry": 0.17, "isotope": "2H", "quadrupole_coupling_size_MHz": 0.23, "highest_NQR_line_MHz": 0.183}, "H2": {"Vzz_1e21_V_per_m2": 2.8, "asymmetry": 0.19, "isotope": "2H", "quadrupole_coupling_size_MHz": 0.193, "highest_NQR_line_MHz": 0.154}, "H3": {"Vzz_1e21_V_per_m2": 2.38, "asymmetry": 0.08, "isotope": "2H", "quadrupole_coupling_size_MHz": 0.165, "highest_NQR_line_MHz": 0.127}, "H4": {"Vzz_1e21_V_per_m2": 2.31, "asymmetry": 0.06, "isotope": "2H", "quadrupole_coupling_size_MHz": 0.16, "highest_NQR_line_MHz": 0.122}, "H5": {"Vzz_1e21_V_per_m2": 2.7, "asymmetry": 0.09, "isotope": "2H", "quadrupole_coupling_size_MHz": 0.187, "highest_NQR_line_MHz": 0.145}, "O1": {"Vzz_1e21_V_per_m2": -14.9, "asymmetry": 0.23, "isotope": "17O", "quadrupole_coupling_size_MHz": 9.25, "highest_NQR_line_MHz": 2.75}, "O2": {"Vzz_1e21_V_per_m2": -14.4, "asymmetry": 0.34, "isotope": "17O", "quadrupole_coupling_size_MHz": 8.89, "highest_NQR_line_MHz": 2.61}, "N1": {"Vzz_1e21_V_per_m2": 11.3, "asymmetry": 0.94, "isotope": "14N", "quadrupole_coupling_size_MHz": 5.56, "highest_NQR_line_MHz": 5.48}, "N2": {"Vzz_1e21_V_per_m2": 6.33, "asymmetry": 0.04, "isotope": "14N", "quadrupole_coupling_size_MHz": 3.13, "highest_NQR_line_MHz": 2.38}, "Cl": {"Vzz_1e21_V_per_m2": 34.0, "asymmetry": 0.08, "Vzz_axis": "towards a neighbouring C", "isotope": "35Cl", "quadrupole_coupling_size_MHz": 67.1, "highest_NQR_line_MHz": 33.6}}}, "ground_state": {"method": "r²SCAN+rVV10", "program": "dft", "energy_above_hull_meV_per_atom": 303, "magnetic_order": "none"}, "notes_on_the_results": {"notes": ["Among the atoms of Cl, Vzz lies along 2 different directions.", "By Löwdin's projections, Cl's p orbital along the axis of Vzz holds 1.29 electrons, and the two across it 1.93 each on average. These counts move charge from anions to cations, so they compare only between sites with like neighbours, and to about 0.03 electron. In our tests such counts followed large changes of a gradient, but not always those of about 10%.", "Where the asymmetry is near 1, Vzz's sign and axis say little.", "The remaining notes are on the crystal's structure and ground state.", "In our tests on crystals of molecules, so narrow a gap in r²SCAN+rVV10 was typically 25 to 40% narrower than HSE06's, which may itself be too narrow."]}, "run_times": {"this_property": ["r²SCAN+rVV10 single point with electric field gradients (52 atoms, 80 k-points): 14 s on 16 vCPUs (AMD EPYC).", "r²SCAN+rVV10 single point (52 atoms, 80 k-points): 24 s on 16 vCPUs (Intel Xeon).", "Together these used 10 vCPU-minutes."]}}